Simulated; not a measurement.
{"formula": "PtBi2S", "space_group": "R-3m", "property": "electric field gradients and quadrupole couplings", "method": {"name": "r²SCAN", "program": "dft", "known_error": "In our tests on 74 crystals, 83 quadrupole couplings of various elements lay typically 10% from the measured ones, and within 25% four times in five, though small ones can be far off."}, "notes": ["The gradients are for atoms at rest. Vzz is the tensor's principal value of largest size. A coupling is the size of eQVzz/h, for the isotope's tabulated quadrupole moment Q (Stone, IAEA, INDC(NDS)-0833, 2021, and for Bi arXiv:2503.19488). The gradients are calculated with harder PAW data than usual, which can change the gradients at elements other than Bi by about a tenth.", "Spin–orbit coupling is left out, which can move the gradients at and beside Pt and Bi. In our tests it moved some heavy elements' by next to nothing, and Bi's in Bi₂Se₃ by over half."], "caution": "Some of these results are doubtful; see the notes after them.", "values": {"sites": {"Pt": {"Vzz_1e21_V_per_m2": null}, "Bi": {"Vzz_1e21_V_per_m2": 8.85, "asymmetry": 0.0, "Vzz_axis": "along c", "isotope": "209Bi", "quadrupole_coupling_size_MHz": 90.3, "highest_NQR_line_MHz": 15.1}, "S": {"Vzz_1e21_V_per_m2": 1.28, "asymmetry": 0.0, "isotope": "33S", "quadrupole_coupling_size_MHz": 2.14, "highest_NQR_line_MHz": 1.07}}}, "structure": {"cell": {"a": 3.909, "c": 21.789}, "sites": [["Pt", "3a", 0, 0, 0], ["Bi", "6c", 0, 0, 0.256], ["S", "3b", 0, 0, 0.5]], "relaxed_in": "r²SCAN", "starting_structure": "a calculated one from the Alexandria database"}, "ground_state": {"method": "r²SCAN", "program": "dft", "energy_above_hull_meV_per_atom": 134, "magnetic_order": "none"}, "notes_on_the_results": {"notes": ["In 10²¹ V/m², Vzz comes out as −19.3 (asymmetry 0.00) at Pt. That isn't given as a value, since it's what is left of large parts that cancel, on which our codes have disagreed.", "By Löwdin's projections, Bi's p orbital along the axis of Vzz holds 0.89 electrons, and the two across it 0.93 each on average. These counts move charge from anions to cations, so they compare only between sites with like neighbours, and to about 0.03 electron. In our tests an imbalance of under 0.2 electron followed the gradient poorly.", "At S, a coarser mesh of k-points may change the gradient by up to a quarter, or by 0.04 × 10²¹ V/m² where it is small."]}, "run_times": {"this_property": ["r²SCAN single point with electric field gradients, 2 runs (4 atoms, 800 eV cutoff): 25 s (4,624 k-points) and 54 s (10,800 k-points) on 16 vCPUs (Intel Xeon).", "r²SCAN single point (4 atoms, 2,704 k-points): 40 s on 4 vCPUs (Intel Xeon).", "Together these used 24 vCPU-minutes."]}}